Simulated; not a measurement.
{"formula": "Ag2Ga2Se3S", "space_group": "C2", "property": "piezoelectric response", "method": {"name": "r²SCAN, from the Berry phases and stresses of strained cells, the Born charges and the vibrations at Γ, at 0 K", "program": "dft", "known_error": "In our tests of r²SCAN on three crystals like wurtzite, d₃₃ was 2 to 20% from the measured one, and a soft crystal's coefficients, or those whose electrons' and atoms' parts largely cancel, can be much further off."}, "notes": ["The coefficients are the independent ones of one domain, in Voigt's notation, with x along a and y in the plane of a and b. e is for a held strain, and d for a free crystal.", "The remaining notes are on the crystal's structure and ground state.", "r²SCAN puts Cu's and Ag's filled d levels too high, so such a compound's gap is typically 0.6 to 1.1 eV too narrow, and can close."], "caution": "Some of these results are doubtful; see the notes after them.", "structure": {"cell": {"a": 12.29, "b": 6.012, "c": 5.885, "beta": 118.44}, "sites": [["Ag", "4c", 0.1138, 0, 0.827], ["Ga", "4c", 0.1246, 0.4961, 0.3762], ["Se", "2a", 0, 0.7206, 0], ["Se", "4c", 0.2428, 0.2357, 0.2697], ["S", "2b", 0, 0.3004, 0.5]], "relaxed_in": "r²SCAN", "starting_structure": "a calculated one from the Materials Project"}, "values": {"largest_longitudinal_e_C_per_m2": 0.27, "largest_longitudinal_d_pC_per_N": null, "largest_shear_d_pC_per_N": null, "size_of_hydrostatic_d_pC_per_N": null, "largest_longitudinal_g_mV_m_per_N": null, "largest_thickness_coupling_k2_percent": 0.9, "largest_shear_thickness_coupling_k2_percent": 3.2, "largest_clamped_film_e31f_C_per_m2": 0.46, "largest_harvesting_figure_GPa": null, "e_C_per_m2": {"e14": -0.08, "e16": -0.15, "e21": -0.09, "e22": 0.07, "e23": 0.46, "e25": 0.14, "e34": 0.09, "e36": 0.15}, "d_pC_per_N": null, "elastic_constants_GPa": {"C11": 84.7, "C12": 51.6, "C13": 35.0, "C22": 81.1, "C23": 44.7, "C33": 55.8, "C44": 25.0, "C55": 14.3, "C66": 27.4, "C15": -11.1, "C25": -1.1, "C35": -1.9, "C46": -1.9}}, "ground_state": {"method": "r²SCAN", "program": "dft", "energy_above_hull_meV_per_atom": 2, "magnetic_order": "none"}, "notes_on_the_results": {"notes": ["Strain coefficients, for a free crystal, as calculated but too unsure to count: d₁₄ = −3.7, d₁₆ = −5.7, d₂₁ = −2.6, d₂₂ = −5.4, d₂₃ = 14.5, d₂₅ = 9.3, d₃₄ = 3.9 and d₃₆ = 5.7 pC/N.", "The longitudinal e is largest in size along (x, y, z) = (0.15, 0.61, 0.78), at +0.27 C/m². Of that, −0.66 comes from the electrons with the atoms held, and +0.93 from the atoms' shifts.", "A plate's most nearly longitudinal thickness vibration has a coupling k² of up to 0.9%, with the plate's normal along (x, y, z) = (0.17, 0.56, 0.81). Along it, the static permittivity with the cell held is 10.4, and the stiffness against stretching is 74 GPa. A shear thickness vibration's k² is up to 3.2%, with the normal along (x, y, z) = (0.15, 0.76, 0.63).", "In a film that its substrate holds in the plane, the transverse coefficient e₃₁,f, which is the charge on its faces for a stretch in the plane, is up to 0.46 C/m² in size, with the film's normal along b. Its square over the permittivity is too unsure to count as a result, since a small error in the forces would change that by more than a quarter.", "The strain coefficients d are too unsure to count one by one, since together they would change by more than a quarter with C₁₁, C₂₂, … C₆₆ each 1 GPa stiffer and the vibrations stiffer by their likely error. Most of that change comes from the vibrations, the lowest of which is at 25 cm⁻¹. So stiffened, the largest longitudinal d would be 4.9 pC/N, a plate's largest voltage coefficient g would be 52.3 mV m/N and the largest shear coefficient would be 13.7 pC/N. The hydrostatic coefficient is too unsure to count as a result, since a small error in the forces would change it by more than a quarter. The least principal strain coefficient for a field along the polar axis is too unsure to count as a result, since a small error in the forces would change it by more than a quarter.", "Those oversensitive figures came out as follows: e₃₁,f²/ε 2.3 GPa, the largest longitudinal d 6.7 pC/N, a plate's largest g 70.2 mV m/N, the largest shear coefficient 19.4 pC/N, the hydrostatic coefficient 6.5 pC/N and the least principal strain coefficient −5.4 pC/N."]}, "run_times": {"this_property": ["r²SCAN DFPT Γ-point phonons, permittivity and Born charges with their ground state (8 atoms, 135 k-points, 864-point k-mesh for the field's response in a reduced basis): 16 min on 16 vCPUs (AMD EPYC).", "r²SCAN single point with Berry-phase polarisation, 5 runs (8 atoms, 6×6×6 k-mesh): 49 to 50 s each on 4 vCPUs (AMD EPYC), summing to 4.2 min.", "r²SCAN single point with Berry-phase polarisation, 4 runs (8 atoms, 6×6×6 k-mesh): 26 to 36 s each on 16 vCPUs (AMD EPYC), summing to 2.0 min.", "Together these used 5.0 vCPU-hours."]}}